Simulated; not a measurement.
{"material": "amorphous W₇₀Mo₃₀", "family": "amorphous metals", "design": {"base": "W", "second": "Mo", "second_percent": 30, "third": null, "third_percent": 0, "fourth": null, "fourth_percent": 0}, "nominal_atomic_percent": {"Mo": 30.0, "W": 70.0}, "method": "One cell of this glass, which learned potentials quenched from the melt and DFT then relaxed. One cell's values scatter about the glass's. So fast a quench leaves more disorder than a real glass has, and the composition may really crystallise or unmix. VASP then calculated the cells in r²SCAN at one k-point, without spin. A cell counts as relaxed if no force is over 0.15 eV/Å. For the moduli, our DFT code relaxed the atoms of this cell further, to a tolerance of 0.01 eV/Å, in r²SCAN at one k-point, at VASP's volume and with spin treated as in VASP. No atom moved by more than 0.04 Å. Our DFT code then relaxed the atoms again under each of six strains, at ±1%. A cell gives no moduli if an atom then moves by over 0.15 Å. One k-point is coarse for a metal, so a finer mesh could move the moduli either way. The moduli are Voigt's averages, an upper bound. Neighbours are counted within the mean of their solid-angle shells, and their means are over the atoms. The mean bond length averages each kind of bond's median. The formation energy is from the elements' crystals and molecules, whose runs had their own cutoff and k-meshes, with no correction.", "check_against_measurements": {"summary": "Against measurements on amorphous metals, this method's mean error, and its root-mean-square error in a change, were: density 3% high and 9% (31 cases); Young's modulus 9% low and 17% (58 cases, and 2 with no value). Over amorphous materials of all sorts, they were 1% high and 2% for 50 bond lengths, and 1% high and 13% for 53 coordination numbers. No formation energy or thermal conductivity was compared. Magnetisations were compared almost only for alloys rich in Fe, Co and Ni. The spins start parallel, so a dilute alloy can keep a moment here and really be no ferromagnet, as Co₄₅Y₅₅ did, with 0.12 T. Moduli for which DFT relaxed the atoms under strain, as here, weren't compared with measurements. In those that were, a learned potential proposed how the atoms shift, which relaxes them less fully, and so gives stiffer values. So this record's method is probably further below measured moduli, on average, than that comparison shows.", "properties": {"density": {"bar": "missed, with an error in a change of 9%, against a bar of 5.5% and 80% for predicting no change", "least_change_taken_as_resolved": "10%"}, "Young's modulus": {"bar": "unchecked", "least_change_taken_as_resolved": "22%"}}}, "atoms_in_the_cell": {"Mo": 30, "W": 70}, "density_g_per_cm3": 15.95, "youngs_modulus_gpa": 187.371, "mean_coordination": 12.9, "mean_bond_length_angstrom": 2.883, "formation_energy_ev_per_atom": 0.372, "bulk_modulus_gpa": 269.553, "shear_modulus_gpa": 67.685, "failures": [], "structure_from_the_learned_potential": {"cubic_cell_side_angstrom": 11.791, "positions_angstrom": {"Mo": [[3.025, 2.404, 0.427], [0.683, 4.506, 4.48], [10.691, 11.324, 9.116], [3.196, 7.386, 2.223], [8.47, 5.291, 0.76], [3.031, 8.689, 9.584], [2.285, 7.339, 7.214], [6.081, 3.475, 5.599], [3.775, 8.709, 4.793], [10.289, 6.679, 8.41], [1.979, 2.294, 3.031], [0.873, 1.919, 8.124], [10.988, 2.528, 3.907], [0.064, 8.8, 7.889], [4.737, 10.76, 9.02], [3.645, 5.237, 0.043], [2.721, 11.3, 4.404], [4.264, 6.096, 9.144], [11.168, 10.625, 1.01], [7.65, 11.71, 9.574], [9.221, 0.359, 3.31], [9.143, 9.212, 8.555], [7.508, 0.565, 5.743], [8.096, 2.619, 7.472], [11.588, 6.963, 3.429], [8.296, 10.018, 1.955], [5.852, 1.342, 7.983], [6.655, 1.912, 3.311], [5.82, 8.539, 2.739], [7.21, 10.042, 7.315]], "W": [[8.862, 4.718, 9.242], [11.663, 4.244, 9.206], [3.848, 3.175, 7.468], [4.465, 1.479, 4.946], [9.693, 0.713, 11.615], [5.986, 11.189, 3.33], [0.083, 11.695, 3.933], [0.641, 11.374, 6.659], [10.148, 7.767, 1.197], [3.738, 9.951, 2.052], [3.236, 1.375, 9.578], [2.701, 9.831, 7.026], [4.451, 0.86, 1.929], [4.92, 3.407, 10.092], [10.313, 9.376, 3.495], [7.327, 0.66, 0.98], [10.223, 3.324, 11.393], [7.642, 2.731, 10.508], [8.077, 7.191, 3.33], [5.947, 10.319, 0.275], [11.616, 1.674, 1.479], [11.532, 6.328, 6.25], [11.225, 4.626, 1.946], [3.299, 11.182, 11.372], [6.358, 4.409, 8.171], [1.775, 4.758, 7.139], [6.43, 5.679, 10.727], [5.685, 5.984, 1.566], [0.599, 8.973, 5.311], [0.606, 1.452, 10.731], [1.436, 2.094, 5.617], [1.77, 11.706, 1.66], [1.016, 4.093, 0.065], [7.264, 7.06, 8.039], [3.326, 4.02, 4.974], [10.033, 2.028, 9.041], [6.081, 3.284, 0.755], [1.05, 6.793, 0.779], [1.159, 9.15, 2.774], [10.804, 5.913, 11.139], [5.449, 0.974, 10.958], [9.395, 7.906, 5.878], [11.348, 8.625, 10.475], [4.62, 5.971, 6.55], [5.111, 6.0, 4.066], [4.595, 3.528, 2.797], [1.547, 11.011, 9.255], [9.962, 10.5, 6.081], [10.339, 1.222, 6.315], [3.184, 0.537, 7.117], [2.377, 3.884, 9.707], [8.728, 7.286, 10.425], [10.635, 3.832, 6.648], [2.279, 6.606, 4.737], [7.218, 4.534, 3.207], [8.887, 2.796, 1.857], [5.201, 10.786, 5.988], [4.869, 8.439, 7.584], [9.749, 5.158, 4.022], [4.45, 7.962, 11.725], [8.047, 5.451, 6.123], [1.426, 6.519, 9.846], [6.4, 8.719, 9.897], [8.625, 2.87, 4.83], [6.421, 7.895, 5.515], [1.742, 9.174, 0.127], [7.809, 9.872, 4.57], [2.399, 4.955, 2.418], [8.878, 9.952, 11.184], [7.306, 7.906, 0.65]]}}, "structure_relaxed_by_dft": {"cubic_cell_side_angstrom": 11.791, "positions_angstrom": {"Mo": [[2.988, 2.409, 0.466], [0.681, 4.511, 4.431], [10.618, 11.367, 9.014], [3.206, 7.352, 2.259], [8.442, 5.295, 0.749], [3.047, 8.703, 9.652], [2.23, 7.274, 7.287], [6.055, 3.484, 5.577], [3.718, 8.7, 4.8], [10.286, 6.688, 8.397], [2.115, 2.137, 3.166], [0.894, 1.886, 8.126], [11.037, 2.533, 3.855], [0.066, 8.811, 7.936], [4.747, 10.761, 8.992], [3.66, 5.153, 0.132], [2.765, 11.259, 4.394], [4.347, 6.209, 9.202], [11.167, 10.617, 1.029], [7.601, 11.672, 9.522], [9.276, 0.367, 3.302], [9.175, 9.215, 8.558], [7.531, 0.601, 5.714], [8.073, 2.579, 7.431], [11.63, 6.961, 3.379], [8.322, 10.049, 1.964], [5.851, 1.328, 7.99], [6.662, 1.946, 3.297], [5.843, 8.534, 2.76], [7.23, 10.036, 7.323]], "W": [[8.847, 4.694, 9.199], [11.688, 4.272, 9.192], [3.844, 3.115, 7.458], [4.489, 1.447, 4.937], [9.723, 0.741, 11.535], [5.996, 11.194, 3.32], [0.092, 11.669, 3.877], [0.666, 11.378, 6.657], [10.07, 7.724, 1.221], [3.746, 9.944, 2.058], [3.219, 1.375, 9.625], [2.694, 9.807, 7.073], [4.462, 0.862, 1.93], [4.893, 3.464, 10.122], [10.309, 9.388, 3.502], [7.36, 0.606, 0.959], [10.175, 3.355, 11.344], [7.587, 2.747, 10.418], [8.094, 7.222, 3.378], [5.911, 10.307, 0.274], [11.666, 1.75, 1.438], [11.521, 6.371, 6.212], [11.088, 4.706, 1.872], [3.344, 11.127, 11.367], [6.321, 4.423, 8.122], [1.737, 4.702, 7.074], [6.437, 5.691, 10.732], [5.744, 5.993, 1.593], [0.551, 8.966, 5.339], [0.599, 1.504, 10.697], [1.456, 2.059, 5.645], [1.754, 11.714, 1.622], [0.984, 4.11, 0.034], [7.255, 7.084, 8.036], [3.284, 3.986, 4.93], [10.066, 2.039, 8.985], [6.127, 3.3, 0.748], [0.996, 6.811, 0.824], [1.184, 9.157, 2.792], [10.786, 5.937, 11.098], [5.447, 0.99, 10.967], [9.318, 7.908, 5.942], [11.325, 8.61, 10.544], [4.579, 5.922, 6.576], [5.037, 5.975, 4.096], [4.589, 3.549, 2.762], [1.483, 11.028, 9.269], [9.98, 10.489, 6.026], [10.378, 1.246, 6.292], [3.24, 0.521, 7.143], [2.393, 3.929, 9.676], [8.705, 7.305, 10.412], [10.684, 3.824, 6.627], [2.247, 6.627, 4.73], [7.26, 4.575, 3.226], [8.87, 2.738, 1.831], [5.211, 10.73, 5.997], [4.843, 8.409, 7.608], [9.792, 5.206, 4.075], [4.434, 7.892, 11.781], [8.192, 5.421, 6.188], [1.466, 6.552, 9.894], [6.414, 8.735, 9.906], [8.642, 2.894, 4.797], [6.406, 7.827, 5.513], [1.726, 9.202, 0.163], [7.786, 9.888, 4.591], [2.309, 4.91, 2.386], [8.869, 9.992, 11.189], [7.302, 7.952, 0.675]]}}, "run_times": ["tight r²SCAN relaxation in our DFT code, 4 runs (100 atoms): 30 to 120 s each on 16 vCPUs (AMD EPYC).", "r²SCAN relaxations in our DFT code at a strain of each sign, 22 runs (100 atoms): 61 to 197 s each on 16 vCPUs (AMD EPYC)."]}